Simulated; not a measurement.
{"property": "segregation of a dopant, solute or vacancy to a planar fault", "host": "Zr", "host_structure": "hcp", "fault": "I2 stacking fault on (0 0 0 1)", "guest": "Li on a site of Zr", "series": ["Guests on sites of Zr at the I2 stacking fault on (0 0 0 1) in hcp Zr"], "definition": "A segregation energy is that of the cell with the guest at a site, less that with it at the reference, 11.6 Å from the fault's middle. A negative one means that the fault binds the guest.", "method": "r²SCAN, with plane waves and PAW, in a fixed periodic cell of 120 sites, in which the faults lie 26 Å apart and the guest 11.2 Å from its images. The learned potential PET-MAD, which knows no charge, relaxed 12 starts, with the guest or its neighbours pushed off each site. r²SCAN relaxed every atom, from each ideal site, keeping each start's symmetry. The plane waves faded out smoothly about a cutoff of 300 eV, with Gaussian smearing of 0.2 eV, and energies are taken to zero width. It was relaxed on 3×3×1 k-points, and its energy is on 6×6×2. The DFT code's search for lower electronic states ran on each final structure, on the coarser mesh, and included magnetic ones. PBEsol and RPBE repeated the main sites as single points on r²SCAN's structures, at 300 and 300 eV. The structures were scaled by 0.986 for PBEsol and 1.007 for RPBE, which brings the pure host to that functional's own volume. There is no spin–orbit coupling, and no vibration or temperature. Neighbours are listed out to 3.89 Å, or to 1.22 times the nearest one's distance if that is more.", "known_errors": "No segregation energy has been checked directly. The changes that they imply in an intrinsic fault's energy missed their check against four measured alloys of Cu and Ag, with 5 to 10% of solute: all fell, as measured, but the median error was 75% (8 mJ/m²), and the three of Cu fell too far. Wider or longer cells, or denser k-meshes, moved the energies of ten substitutional solutes in nonmagnetic elemental metals by 0.005 eV (5%) on average, and at most by 0.02. Larger cells weren't tried in compounds. A search with three times the starts and no symmetry changed one of 13 cases drawn at random, none of them an interstitial, by over 0.01 eV. That was Ni in TiN, by 0.06, which can leave its site in several directions. A metal's expansion is an estimate, corrected by the finer mesh's stress and a guessed stiffness, and can differ by 0.05 Å from its relaxed structure's.", "segregation_energy_on_the_site_nearest_the_fault's_middle_eV": {"r2SCAN": 0.018, "PBEsol": 0.064, "RPBE": 0.018}, "agreement": "The methods agree on the sign. They span 0.046, or 138% of their mean size.", "lowest_site_near_the_fault": {"height_ang": -3.88, "segregation_energy_eV": {"r2SCAN": -0.094, "PBEsol": -0.062, "RPBE": -0.071}}, "sites": [{"height_ang": -1.29, "segregation_energy_eV": {"r2SCAN": 0.018, "PBEsol": 0.064, "RPBE": 0.018}, "r2SCAN": {"without_the_guest": {"stacking": "cubic", "neighbours_ang": "6 Zr at 3.195, 6 Zr at 3.245"}, "neighbours_ang": "3 Zr at 3.201, 2 Zr at 3.210, 1 Zr at 3.223, 2 Zr at 3.250, 4 Zr at 3.256", "move_off_the_site_ang": 0.01, "segregation_on_the_coarser_mesh_eV": -0.04}}, {"height_ang": -3.88, "segregation_energy_eV": {"r2SCAN": -0.094, "PBEsol": -0.062, "RPBE": -0.071}, "r2SCAN": {"without_the_guest": {"stacking": "hexagonal", "neighbours_ang": "6 Zr at 3.195, 6 Zr at 3.245"}, "neighbours_ang": "6 Zr at 3.168, 6 Zr at 3.250", "move_off_the_site_ang": 0.01, "segregation_on_the_coarser_mesh_eV": -0.132}}, {"height_ang": -9.04, "segregation_energy_eV": {"r2SCAN": 0.014}, "r2SCAN": {"without_the_guest": {"stacking": "hexagonal", "neighbours_ang": "6 Zr at 3.185, 6 Zr at 3.245"}, "neighbours_ang": "5 Zr at 3.162, 1 Zr at 3.166, 6 Zr at 3.233", "move_off_the_site_ang": 0.01, "segregation_on_the_coarser_mesh_eV": 0.004}}, {"height_ang": -11.62, "role": "the reference", "stands_at_eV": 0.0, "r2SCAN": {"without_the_guest": {"stacking": "hexagonal", "neighbours_ang": "6 Zr at 3.187, 6 Zr at 3.245"}, "neighbours_ang": "6 Zr at 3.164, 6 Zr at 3.232", "move_off_the_site_ang": 0.0}}], "change_in_the_fault's_energy_for_each_percent_of_those_sites_mJ_per_m2": {"about": "It's an estimate for dilute guests spread at random, with no segregation. One part sums the energies on the 4 atomic planes of Zr nearest the fault, and is uncertain by about 1.0, from the reference alone. The other is from the clean fault's energies in the DFT code under biaxial strains of ±2%, as each per cent changes the lattice by −0.084%, taken as alike along all axes.", "r2SCAN": -3.4, "its_parts": {"from_the_sites": -2.7, "from_the_lattice": -0.7}}, "relaxation_volume_at_the_reference_from_the_cell's_pressure_r2SCAN_ang3": -5.9, "clean_fault_r2SCAN": {"energy_mJ_per_m2": 286, "expansion_along_the_normal_ang": 0.04, "volume_for_each_site_ang3": 23.54}, "perfect_crystal_r2SCAN": {"space_group": "P6_3/mmc (194)", "unstrained_cell_to_which_the_indices_refer": {"a_ang": 3.245, "b_ang": 3.245, "c_ang": 5.155, "alpha": 90.0, "beta": 90.0, "gamma": 120.0}, "bulk_modulus_at_fixed_shape_and_sites_GPa": 95}, "structures_r2SCAN": {"about": "The atoms are those nearest the guest, in Å from it, with z along the fault's normal.", "cell_ang": [[9.734, -5.62, 0.0], [0.0, 11.24, 0.0], [-1.622, -0.937, 25.819]], "at_a_height_of_-1.29_ang": ["Li 0.000 0.000 0.000", "Zr 1.619 -0.937 -2.597", "Zr -0.003 1.870 -2.597", "Zr -1.623 -0.937 -2.596", "Zr 0.009 -1.877 2.603", "Zr -1.621 0.947 2.603", "Zr 1.643 0.949 2.605", "Zr 1.619 2.819 0.011", "Zr 3.250 -0.008 0.011", "Zr -1.634 -2.816 0.010", "Zr 1.631 -2.818 0.011", "Zr -3.256 -0.007 0.010", "Zr -1.625 2.822 0.011", "Zr 3.244 1.873 -2.598", "Zr -0.001 -3.748 -2.598", "Zr -3.247 1.873 -2.598", "Zr -3.260 -1.882 2.604", "Zr 3.280 -1.881 2.602", "Zr 0.011 3.781 2.602", "Zr 0.002 0.001 -5.110", "Zr -1.609 -0.929 5.164", "Zr 1.626 -0.930 5.164", "Zr 0.008 1.873 5.164", "Zr 4.855 -0.929 -2.569", "Zr 1.623 4.669 -2.569", "Zr -1.615 -4.662 2.590", "Zr 3.231 -3.743 -2.569", "Zr -4.845 0.933 2.590", "Zr -1.626 4.670 -2.569", "Zr 1.635 -4.662 2.591"], "at_the_reference": ["Li 0.000 0.000 0.000", "Zr -1.625 -0.938 -2.548", "Zr 1.624 -0.939 2.547", "Zr 1.624 -0.938 -2.548", "Zr -0.001 1.876 2.547", "Zr 0.000 1.875 -2.548", "Zr -1.627 -0.940 2.547", "Zr 1.646 2.781 -0.003", "Zr 3.231 0.035 -0.003", "Zr -1.585 -2.817 -0.003", "Zr -3.232 0.036 -0.003", "Zr 1.585 -2.818 -0.003", "Zr -1.648 2.781 -0.003", "Zr 3.245 1.874 2.588", "Zr -0.001 -3.749 2.588", "Zr -3.247 1.874 2.588", "Zr 3.246 1.874 -2.590", "Zr 0.000 -3.749 -2.590", "Zr -3.246 1.875 -2.590", "Zr -0.004 -0.002 5.060", "Zr 0.002 0.001 -5.069", "Zr 3.221 -3.744 2.573", "Zr 3.222 -3.743 -2.574", "Zr 4.852 -0.920 -2.574", "Zr -1.632 4.662 2.573", "Zr -1.630 4.662 -2.574", "Zr 1.630 4.662 -2.574", "Zr -4.854 -0.920 2.571", "Zr -3.224 -3.744 2.571", "Zr -0.001 5.603 -0.003"]}, "run_times": ["r²SCAN relaxation of the perfect crystal, in the DFT code (2 atoms): 15 s on 8 vCPUs (AMD EPYC).", "r²SCAN relaxation of a fault, with single points of it and of the perfect crystal, in the DFT code (10 atoms): 122 s on 16 vCPUs (AMD EPYC).", "a search of a guest's sites and forms on the learned potential PET-MAD (120 atoms): 26 s on 16 vCPUs (AMD EPYC).", "r²SCAN runs of the wide cell without a guest, in the DFT code, 2 runs (120 atoms): 92 to 317 s each on 16 vCPUs (AMD EPYC 9755).", "r²SCAN relaxation and single point of a guest at one site, in the DFT code, 4 runs (120 atoms): 982 to 1,284 s each on 16 vCPUs (AMD EPYC, Intel Xeon, Intel Xeon 6975P-C).", "PBEsol search for the perfect crystal's volume, in the DFT code (2 atoms): 27 s on 8 vCPUs (Intel Xeon).", "PBEsol single points on r²SCAN's structures, in the DFT code, 3 runs (120 atoms): 492 to 565 s each on 16 vCPUs (AMD EPYC 9755, Intel Xeon 6975P-C).", "RPBE search for the perfect crystal's volume, in the DFT code (2 atoms): 25 s on 8 vCPUs (Intel Xeon).", "RPBE single points on r²SCAN's structures, in the DFT code, 3 runs (120 atoms): 544 to 700 s each on 16 vCPUs (AMD EPYC 9755, Intel Xeon 6975P-C)."]}